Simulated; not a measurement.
{"formula": "Ba3ThSe7", "space_group": "Imm2", "property": "an insulator's optical gap, which is its quasiparticle gap less the exciton's binding", "method": {"name": "G₀W₀ with the Wannier–Mott model, starting from the crystal as relaxed in r²SCAN+rVV10", "program": "dft", "as_run": ["Optical gap by G₀W₀, with the Wannier–Mott model in place of the Bethe–Salpeter equation, in the DFT code, from r²SCAN's states on its structure from r²SCAN+rVV10. Spin–orbit coupling, phonons and the ions' screening are left out."], "by_quantity": ["optical gap: G₀W₀ and the Wannier–Mott model, for the lowest exciton, which may be dark or indirect; with the binding by the Wannier–Mott model"], "in_general": "The lowest singlet exciton's binding energy is taken off G₀W₀'s gap from r²SCAN, which copper can make 1 eV too low. Spin–orbit coupling, phonons and the ions' screening are left out. The result missed 45 measured optical gaps above 3 eV by 0.4 eV on average, against HSE06's 0.8. It was 0.3 eV too high in d⁰ and f⁰ oxides under 5 eV, probably partly because our basis is incomplete, and averaged 0.3 too low above 5 eV. The DFT code calculates the quasiparticle levels and solves the equation. Our own scripts extrapolate both in k-points and basis, subtract the binding from the gap, and solve the Wannier–Mott model for an exciton that is too wide.", "caveats": ["No parameter was fitted to measurement, but r²SCAN is G₀W₀'s usual start here because it came nearest to measured gaps in tests, which may have included this crystal."]}, "notes": ["Optical gap by G₀W₀, with the Wannier–Mott model in place of the Bethe–Salpeter equation, in the DFT code, from r²SCAN's states on its structure from r²SCAN+rVV10. Spin–orbit coupling, phonons and the ions' screening are left out."], "caution": "Some of these results are doubtful; see the notes after them.", "values": {"optical_gap_by_G₀W₀_and_the_Wannier–Mott_model_in_eV": "2.14 (with the binding by the Wannier–Mott model)", "energy_of_the_lowest_direct_exciton_by_G₀W₀_and_the_Wannier–Mott_model_in_eV": 2.17, "excess_of_the_least_direct_gap_over_the_band_gap_by_G₀W₀_before_the_exciton_in_eV": 0.03, "binding_energy_of_the_exciton_that_the_optical_gap_counts_in_eV": "0.14 (by the Wannier–Mott model)", "band_gap_by_G₀W₀_before_the_exciton_in_eV": 2.28, "is_found_to_have_a_dark_or_weak_lowest_exciton_with_no_bright_line_within_0.4_eV_(counted_as_no_if_its_brightness_isn't_calculated)": false}, "structure": {"cell": {"a": 5.825, "b": 12.484, "c": 9.534}, "sites": [["Ba", "2a", 0, 0, 0], ["Ba", "4d", 0, 0.2605, 0.2917], ["Th", "2b", 0, 0.5, 0.9072], ["Se", "2a", 0, 0, 0.3493], ["Se", "4c", 0.2955, 0, 0.699], ["Se", "4d", 0, 0.2664, 0.9479], ["Se", "4d", 0, 0.4046, 0.6113]], "relaxed_in": "r²SCAN+rVV10", "starting_structure": "a calculated one from the Materials Project"}, "notes_on_the_results": {"notes": ["Band gap by G₀W₀: 2.28 eV, indirect, from a point near k = (0.51, 0, 0) to the zone-boundary point k = (0.5, 0.5, 0). At their nearest, the two edges' k-points lie 0.25 Å⁻¹ apart. The least direct gap is 2.31 eV, at a point near k = (0.51, 0, 0). Other k-points, in another valley or along a flat band, lie so near an edge in energy that whether the gap is direct is too close to tell. Taken at face value, the conduction band is 0.02 eV higher at a point near k = (0.5, 0, 0) than at the zone-boundary point k = (0.5, 0.5, 0). Here k is in the reciprocal axes of the conventional cell.", "The exciton is too wide for the equation's k-meshes, so its binding there isn't settled. The Wannier–Mott model stands in, with r²SCAN's masses and an electronic permittivity of 5.93 by perturbation theory. It gives a binding energy of 0.14 eV. The model is solved variationally, with a hydrogen-like orbit that has its own radius along each axis, since a mean over directions would bind this exciton too weakly. The exciton's brightness isn't calculated.", "Optical gap: 2.14 eV, with a numerical error of about 0.10 eV. The binding energy is taken off the band gap, which lies a little under the least direct one.", "Spin–orbit coupling narrows r²SCAN's gap by 0.04 eV, which isn't included."], "on_the_method": {"caveats": ["The exciton is too wide for the equation's k-meshes, so its binding there isn't settled. The Wannier–Mott model stands in, with r²SCAN's masses and an electronic permittivity of 5.93 by perturbation theory. It gives a binding energy of 0.14 eV."], "uncertainty_of_the_calculation": {"optical gap": "0.1 eV"}}}, "run_times": {"this_calculation": ["G₀W₀@r²SCAN quasiparticle energies with their ground state, 2 runs (11 atoms): 27 s (4 k-points, 1,745 bands, 165 eV screening cutoff) and 55 s (24 k-points, 864 bands, 100 eV screening cutoff) on 16 vCPUs (AMD EPYC).", "G₀W₀@r²SCAN quasiparticle energies with their ground state, 3 runs (11 atoms): from 51 s (4 k-points, 3,377 bands, 260 eV screening cutoff) to 3.1 min (96 k-points, 864 bands, 100 eV screening cutoff) on 60 vCPUs (AMD EPYC), summing to 5.4 min.", "G₀W₀@r²SCAN quasiparticle energies with their ground state, 2 runs (11 atoms, 4 k-points): 16 s (864 bands, 100 eV screening cutoff) and 26 s (924 bands, 105 eV screening cutoff) on 4 vCPUs (AMD EPYC).", "r²SCAN+rVV10 single point with band energies, 2 runs (11 atoms, 32 k-points): 11 s (bands at 16 k-points) and 11 s (bands at 13 k-points) on 4 vCPUs (AMD EPYC).", "r²SCAN single point, 2 runs (11 atoms): 19 s (32 k-points) and 47 s (135 k-points) on 4 vCPUs (AMD EPYC).", "r²SCAN single point with band energies, 2 runs (11 atoms): 13 s (32 k-points, bands at 57 k-points) and 13 s (135 k-points, bands at 53 k-points) on 16 vCPUs (AMD EPYC).", "r²SCAN single point with band energies, 4 runs (11 atoms): from 7 s (32 k-points, bands at 1 k-point) to 32 s (32 k-points, bands at 28 k-points) on 4 vCPUs (AMD EPYC), summing to 82 s.", "r²SCAN DFPT permittivity and Born charges with their ground state (11 atoms, 144 k-points, 432-point k-mesh for the field's response in a reduced basis): 5.0 min on 16 vCPUs (AMD EPYC).", "BSE@r²SCAN singlet and triplet excitons with their ground state and RPA screening, 4 runs (11 atoms, 8 valence and 2 conduction bands, 278 empty bands in the screening, 50 eV screening cutoff): from 55 s (24 k-points) to 5.7 min (108 k-points) on 16 vCPUs, summing to 11 min.", "r²SCAN+SOC single point with band energies (11 atoms, 32 k-points, with a search for the band edges over many further k-points): 38 s on 16 vCPUs (AMD EPYC).", "Together these used 11 vCPU-hours."]}}